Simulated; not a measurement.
{"material": "amorphous Lu₀.₇Zr₀.₃O₁.₆₅ on monolayer MoSe₂", "family": "amorphous insulators on monolayer channels", "design": {"channel": "MoSe2", "host": "Lu", "guest": "Zr", "share": 0.3, "nitrogen": 0}, "what": "one periodic stack of amorphous Lu₀.₇Zr₀.₃O₁.₆₅ and monolayer MoSe₂, with two interfaces", "formula": "Lu30Mo12Zr13H8O75Se24", "method": "A stack is periodic, with one perfect trigonal prismatic sheet of 12 formula units between the two faces of a film of the insulator. The film was melted and quenched alone by the learned potential PET-MAD, with every mass set to 25 u, and four hydrogens on each face, which extra anions balance (two H₂O in an oxide). Restraints kept it within 21 Å, the anions apart, and each hydrogen on an anion near its face. That potential, with D3's dispersion, laid the sheet on the film and set the stack's height. Then r²SCAN+rVV10 relaxed its atoms for up to about eight steps at Γ, and r²SCAN at one other k-point lined up the sheet and the film's middle by the potentials at their atoms. The insulator's edges are medians over 6 cells of the glass alone, which PET-MAD quenched and r²SCAN relaxed. They are from PBE0 with 1/ε∞ of exact exchange, in one snapshot of PET-MAD's zero-point and 300 K vibrations. The sheet is cut from the 2H crystal, as r²SCAN+rVV10 relaxes that. Its edges are the free sheet's in HSE06, each moved as spin–orbit coupling moves r²SCAN's. The code is our DFT code, but for the crystal, the spin–orbit shifts and the glass's ε∞, which are VASP's.", "check_against_measurements": {"summary": "This method failed its check, against 20 barriers for holes by photoemission on MoS₂ and WS₂ of one or more layers. A change of insulator was 1.31 eV off (root mean square), where 0.5 was allowed and predicting no change gives 1.28. The values were 1.0 eV off, and the worst, one each of TiO₂ and ZnO, 2.5 eV. Three changes of channel on silica were 0.95 eV off, against 0.57. Six conduction edges by internal photoemission were from 0.4 eV too low to 1.4 eV too high. These figures are from before hydrogen was tethered to the anions in the melt. The channel's gap, which the barrier for electrons subtracts, is unchecked, as are the density, the permittivity and the bonds.", "properties": {}}, "caveats": ["The barriers rest on the dipoles of the film's faces, which the potential and the assumed amount of hydrogen set, and the standard errors leave that out. The potential feels no long-range field, and nothing keeps a film unpolarised. So a stack's barriers are for the film's middle, between faces whose own can differ by 2 eV. An insulator that is grown on a sheet may meet it quite differently, and its screening of the sheet's gap isn't included.", "A stack has a gap if r²SCAN gives it over 0.3 eV at its one k-point. The others are averaged in, and the mean is unsound if they are the majority.", "By our own rule, a cell is partly crystallised if its cations' strongest Bragg peak is over half a perfect crystal's. Glassy ones have 0.15 to 0.4 of it, and some lie between.", "The hybrid's gaps of these glasses can miss those of real films by about 2 eV either way. Silica's is 9.9 eV against a measured 8.9 (Afanas'ev and Stesmans, 2000).", "The quick quench leaves defects in some films, such as molecules of water, or silicon with under four anions."], "this_stack": {"electron_barrier_ev": 3.121, "hole_barrier_ev": 0.904, "r2scan_gap_at_one_k_point_ev": 1.612}, "mean_of_all_stacks": {"electron_barrier_ev": 2.535, "hole_barrier_ev": 1.491, "percent_with_a_gap": 100.0}, "partly_crystallised": false, "strongest_bragg_peak_of_the_cations": 0.286, "closest_pair_across_without_hydrogen": {"atoms": "Se–O", "angstrom": 2.9}, "hydrogens_on_no_anion": 0, "quench_ps": 15.3, "structure_from_learned_potential": {"lattice_angstrom": [[11.46, 0.0, 0.0], [-5.73, 9.924, 0.0], [0.0, 0.0, 24.424]], "sites_fractional": [["Mo", 0.1806, 0.6928, 0.0521], ["Se", 0.8477, 0.3593, 0.9848], ["Se", 0.8486, 0.3624, 0.1214], ["Mo", 0.3479, 0.0263, 0.0517], ["Se", 0.0149, 0.6931, 0.9839], ["Se", 0.0144, 0.6933, 0.12], ["Mo", 0.1815, 0.193, 0.052], ["Se", 0.8488, 0.8615, 0.9837], ["Se", 0.8472, 0.8573, 0.12], ["Mo", 0.3457, 0.5234, 0.0521], ["Se", 0.014, 0.1928, 0.985], ["Se", 0.0158, 0.1932, 0.1208], ["Mo", 0.514, 0.8605, 0.0523], ["Se", 0.1795, 0.5247, 0.9846], ["Se", 0.1819, 0.5271, 0.1201], ["Mo", 0.5122, 0.3581, 0.0509], ["Se", 0.181, 0.0262, 0.9842], ["Se", 0.1811, 0.0256, 0.1194], ["Mo", 0.6826, 0.6939, 0.0505], ["Se", 0.3458, 0.3584, 0.9832], ["Se", 0.3479, 0.3587, 0.1198], ["Mo", 0.85, 0.0265, 0.0535], ["Se", 0.511, 0.6899, 0.9851], ["Se", 0.5159, 0.6934, 0.1181], ["Mo", 0.6815, 0.1971, 0.0541], ["Se", 0.3482, 0.8588, 0.9838], ["Se", 0.3476, 0.8599, 0.1198], ["Mo", 0.8493, 0.5264, 0.0517], ["Se", 0.5155, 0.1929, 0.9844], ["Se", 0.5117, 0.1935, 0.1202], ["Mo", 0.0142, 0.859, 0.0518], ["Se", 0.6817, 0.5255, 0.9834], ["Se", 0.6795, 0.5261, 0.1163], ["Mo", 0.0136, 0.3594, 0.053], ["Se", 0.6858, 0.0338, 0.9884], ["Se", 0.6809, 0.0265, 0.1209], ["O", 0.396, 0.132, 0.4039], ["O", 0.9926, 0.7365, 0.311], ["Zr", 0.13, 0.5759, 0.6628], ["O", 0.7098, 0.7804, 0.3211], ["O", 0.4237, 0.582, 0.2422], ["Lu", 0.2178, 0.047, 0.7009], ["Lu", 0.5402, 0.3649, 0.6852], ["O", 0.6756, 0.0558, 0.7399], ["Lu", 0.4122, 0.5857, 0.6427], ["Lu", 0.469, 0.1853, 0.7999], ["Zr", 0.4465, 0.9406, 0.4519], ["O", 0.0515, 0.9034, 0.6485], ["Zr", 0.7642, 0.4713, 0.4192], ["O", 0.4683, 0.5962, 0.8299], ["Zr", 0.7939, 0.4091, 0.5738], ["O", 0.4724, 0.4452, 0.6237], ["O", 0.5498, 0.9827, 0.6434], ["Lu", 0.8581, 0.7759, 0.3748], ["O", 0.0625, 0.0795, 0.7446], ["O", 0.4698, 0.5209, 0.7281], ["O", 0.4455, 0.6084, 0.35], ["O", 0.4811, 0.6655, 0.5598], ["O", 0.6585, 0.3073, 0.7552], ["O", 0.2735, 0.7233, 0.7188], ["Zr", 0.9267, 0.9048, 0.7764], ["O", 0.0669, 0.9359, 0.3813], ["Lu", 0.7294, 0.953, 0.659], ["O", 0.0635, 0.9046, 0.5152], ["O", 0.8805, 0.6202, 0.5842], ["Lu", 0.2598, 0.5667, 0.2949], ["O", 0.616, 0.2286, 0.3103], ["Lu", 0.5924, 0.8054, 0.3808], ["O", 0.0028, 0.3045, 0.437], ["Zr", 0.0245, 0.4144, 0.8172], ["O", 0.1612, 0.3539, 0.7982], ["O", 0.9273, 0.5383, 0.8106], ["O", 0.5441, 0.9747, 0.3764], ["O", 0.4277, 0.354, 0.3166], ["O", 0.4345, 0.7616, 0.4636], ["Lu", 0.0866, 0.2648, 0.7168], ["O", 0.6838, 0.2391, 0.4326], ["O", 0.2009, 0.6762, 0.3468], ["O", 0.9783, 0.1421, 0.5281], ["Lu", 0.0071, 0.2803, 0.5965], ["O", 0.1688, 0.4047, 0.3462], ["Zr", 0.5917, 0.6963, 0.7608], ["Lu", 0.7833, 0.2594, 0.7048], ["O", 0.2964, 0.998, 0.2982], ["O", 0.5961, 0.8766, 0.8851], ["O", 0.127, 0.1771, 0.6294], ["Zr", 0.7108, 0.1634, 0.3614], ["O", 0.2017, 0.4439, 0.6693], ["Lu", 0.7023, 0.0516, 0.827], ["O", 0.8499, 0.4652, 0.495], ["O", 0.7966, 0.8427, 0.7131], ["O", 0.1395, 0.6184, 0.4895], ["O", 0.3177, 0.2016, 0.8507], ["O", 0.5606, 0.426, 0.4295], ["O", 0.2746, 0.487, 0.4521], ["O", 0.2568, 0.6551, 0.6007], ["O", 0.8922, 0.439, 0.3693], ["Lu", 0.0024, 0.6903, 0.5087], ["Zr", 0.1721, 0.8451, 0.3459], ["Lu", 0.1021, 0.5132, 0.4103], ["O", 0.0779, 0.8699, 0.7795], ["O", 0.2979, 0.2165, 0.5062], ["O", 0.808, 0.2382, 0.5607], ["O", 0.4224, 0.0464, 0.5124], ["Lu", 0.1938, 0.0261, 0.4499], ["Lu", 0.3159, 0.2766, 0.5896], ["O", 0.988, 0.3897, 0.7364], ["Lu", 0.6456, 0.8167, 0.5158], ["O", 0.5625, 0.4032, 0.8245], ["O", 0.7239, 0.5484, 0.7094], ["O", 0.5957, 0.3145, 0.5502], ["Lu", 0.8155, 0.1662, 0.4824], ["O", 0.6729, 0.2971, 0.6445], ["O", 0.0159, 0.6487, 0.6991], ["Lu", 0.369, 0.4185, 0.3905], ["O", 0.0504, 0.5041, 0.2545], ["Lu", 0.4006, 0.7181, 0.8555], ["O", 0.9635, 0.4373, 0.6221], ["Lu", 0.1153, 0.7113, 0.7762], ["Lu", 0.0157, 0.2, 0.3663], ["Lu", 0.8826, 0.5357, 0.2936], ["O", 0.7203, 0.5255, 0.2427], ["Zr", 0.4297, 0.1811, 0.326], ["Lu", 0.5884, 0.5751, 0.2936], ["Lu", 0.3663, 0.3897, 0.8032], ["O", 0.8112, 0.075, 0.3962], ["O", 0.5446, 0.7679, 0.6871], ["O", 0.6309, 0.9883, 0.4971], ["Zr", 0.7419, 0.5081, 0.7891], ["O", 0.2473, 0.872, 0.4267], ["O", 0.2163, 0.4068, 0.5567], ["O", 0.5393, 0.0844, 0.8544], ["O", 0.1857, 0.2084, 0.4088], ["O", 0.3758, 0.1516, 0.6339], ["O", 0.8678, 0.2478, 0.8406], ["O", 0.1899, 0.6192, 0.8358], ["O", 0.5147, 0.8278, 0.7871], ["O", 0.3637, 0.2481, 0.7381], ["O", 0.7145, 0.7856, 0.439], ["O", 0.8439, 0.9675, 0.8374], ["O", 0.9032, 0.6663, 0.4344], ["O", 0.8939, 0.164, 0.6671], ["Lu", 0.4943, 0.2508, 0.4766], ["Zr", 0.3004, 0.6068, 0.5213], ["Lu", 0.1541, 0.2855, 0.4837], ["O", 0.3713, 0.0037, 0.7418], ["O", 0.7872, 0.8894, 0.5861], ["Lu", 0.8884, 0.7054, 0.6616], ["Zr", 0.4605, 0.8977, 0.717], ["O", 0.759, 0.699, 0.8009], ["O", 0.8771, 0.213, 0.3054], ["O", 0.74, 0.5591, 0.3482], ["Lu", 0.5231, 0.1201, 0.5929], ["Lu", 0.0022, 0.9861, 0.5796], ["H", 0.0451, 0.4878, 0.2156], ["H", 0.7115, 0.512, 0.2037], ["H", 0.9162, 0.2894, 0.2809], ["H", 0.425, 0.5828, 0.2028], ["H", 0.7908, 0.8968, 0.8634], ["H", 0.5228, 0.0831, 0.8931], ["H", 0.2243, 0.1316, 0.8516], ["H", 0.6174, 0.8901, 0.9233]]}, "structure_after_r2scan": {"lattice_angstrom": [[11.46, 0.0, 0.0], [-5.73, 9.924, 0.0], [0.0, 0.0, 24.424]], "sites_fractional": [["Mo", 0.1671, 0.7085, 0.0481], ["Se", 0.8332, 0.3745, 0.9804], ["Se", 0.8344, 0.3777, 0.1176], ["Mo", 0.3339, 0.0416, 0.0481], ["Se", 0.0011, 0.7083, 0.9796], ["Se", 0.0006, 0.7084, 0.1164], ["Mo", 0.1665, 0.2076, 0.0483], ["Se", 0.8345, 0.8763, 0.9802], ["Se", 0.8332, 0.8732, 0.1164], ["Mo", 0.3312, 0.5383, 0.0492], ["Se", 0.9996, 0.2077, 0.9805], ["Se", 0.001, 0.208, 0.1173], ["Mo", 0.4999, 0.8757, 0.0488], ["Se", 0.165, 0.539, 0.9807], ["Se", 0.1663, 0.5416, 0.1167], ["Mo", 0.4987, 0.3743, 0.0473], ["Se", 0.167, 0.0414, 0.9799], ["Se", 0.1667, 0.0405, 0.1162], ["Mo", 0.6668, 0.7086, 0.0473], ["Se", 0.3316, 0.3738, 0.9796], ["Se", 0.3331, 0.3725, 0.1166], ["Mo", 0.8347, 0.0423, 0.0495], ["Se", 0.4939, 0.7035, 0.9816], ["Se", 0.5011, 0.7087, 0.1158], ["Mo", 0.6672, 0.2119, 0.0502], ["Se", 0.3346, 0.8748, 0.9797], ["Se", 0.3332, 0.8751, 0.1165], ["Mo", 0.8346, 0.5422, 0.0478], ["Se", 0.5012, 0.209, 0.9802], ["Se", 0.498, 0.2092, 0.1169], ["Mo", 0.0003, 0.8743, 0.0481], ["Se", 0.6671, 0.5415, 0.9791], ["Se", 0.6656, 0.5419, 0.114], ["Mo", 0.9988, 0.3736, 0.0491], ["Se", 0.6693, 0.0486, 0.9837], ["Se", 0.667, 0.0425, 0.1176], ["O", 0.4007, 0.1235, 0.4068], ["O", 0.9928, 0.7314, 0.31], ["Zr", 0.124, 0.5779, 0.6609], ["O", 0.7137, 0.7762, 0.3207], ["O", 0.4242, 0.5693, 0.2403], ["Lu", 0.2232, 0.0426, 0.7058], ["Lu", 0.5424, 0.3668, 0.6878], ["O", 0.6865, 0.0578, 0.7427], ["Lu", 0.4085, 0.5795, 0.6442], ["Lu", 0.4876, 0.1889, 0.8011], ["Zr", 0.4485, 0.936, 0.452], ["O", 0.0544, 0.9027, 0.652], ["Zr", 0.7622, 0.4653, 0.419], ["O", 0.4874, 0.5944, 0.8316], ["Zr", 0.7887, 0.4048, 0.5768], ["O", 0.4736, 0.4437, 0.6252], ["O", 0.558, 0.9819, 0.646], ["Lu", 0.8613, 0.7709, 0.3749], ["O", 0.0686, 0.0798, 0.7465], ["O", 0.4602, 0.5118, 0.7293], ["O", 0.4495, 0.6064, 0.3493], ["O", 0.4729, 0.6629, 0.5623], ["O", 0.6749, 0.3159, 0.7558], ["O", 0.2758, 0.7242, 0.7154], ["Zr", 0.937, 0.903, 0.7785], ["O", 0.0673, 0.9334, 0.3817], ["Lu", 0.7359, 0.9486, 0.6601], ["O", 0.0625, 0.8984, 0.5164], ["O", 0.8913, 0.6167, 0.5892], ["Lu", 0.2661, 0.5617, 0.2967], ["O", 0.6169, 0.2155, 0.3111], ["Lu", 0.6039, 0.8118, 0.3809], ["O", 0.0001, 0.2888, 0.4342], ["Zr", 0.0361, 0.4134, 0.8206], ["O", 0.1726, 0.3532, 0.7997], ["O", 0.9405, 0.539, 0.8152], ["O", 0.5504, 0.9769, 0.379], ["O", 0.4338, 0.3472, 0.318], ["O", 0.4307, 0.7546, 0.4639], ["Lu", 0.0928, 0.2643, 0.7171], ["O", 0.6897, 0.239, 0.4349], ["O", 0.1957, 0.6647, 0.3472], ["O", 0.9807, 0.1382, 0.53], ["Lu", 0.0142, 0.2843, 0.5973], ["O", 0.1723, 0.3944, 0.3447], ["Zr", 0.6039, 0.6853, 0.7578], ["Lu", 0.7919, 0.2597, 0.7027], ["O", 0.296, 0.9894, 0.302], ["O", 0.6074, 0.8852, 0.8857], ["O", 0.1327, 0.1801, 0.6304], ["Zr", 0.7268, 0.1721, 0.3623], ["O", 0.1943, 0.4453, 0.6672], ["Lu", 0.7237, 0.0592, 0.8285], ["O", 0.826, 0.4736, 0.4979], ["O", 0.8041, 0.8414, 0.7153], ["O", 0.1257, 0.5976, 0.4871], ["O", 0.3356, 0.2016, 0.855], ["O", 0.5606, 0.42, 0.4301], ["O", 0.2717, 0.4803, 0.4509], ["O", 0.2326, 0.6511, 0.5947], ["O", 0.8824, 0.4194, 0.368], ["Lu", 0.0016, 0.6833, 0.5078], ["Zr", 0.1693, 0.8349, 0.3484], ["Lu", 0.0969, 0.4992, 0.4088], ["O", 0.094, 0.8747, 0.7799], ["O", 0.299, 0.2085, 0.5068], ["O", 0.8256, 0.2551, 0.5552], ["O", 0.4285, 0.0411, 0.5144], ["Lu", 0.1957, 0.0204, 0.4511], ["Lu", 0.3209, 0.273, 0.5898], ["O", 0.9867, 0.3752, 0.7423], ["Lu", 0.6442, 0.8045, 0.5178], ["O", 0.579, 0.4069, 0.8275], ["O", 0.7135, 0.5601, 0.7147], ["O", 0.5862, 0.3062, 0.5553], ["Lu", 0.8186, 0.1533, 0.4832], ["O", 0.6687, 0.2923, 0.6464], ["O", 0.0078, 0.6414, 0.7046], ["Lu", 0.3723, 0.4142, 0.3906], ["O", 0.0508, 0.4952, 0.2558], ["Lu", 0.4169, 0.7153, 0.8543], ["O", 0.947, 0.4207, 0.6324], ["Lu", 0.1246, 0.7108, 0.7779], ["Lu", 0.0201, 0.1842, 0.3648], ["Lu", 0.8831, 0.5296, 0.2939], ["O", 0.7233, 0.5208, 0.2409], ["Zr", 0.4325, 0.1722, 0.3289], ["Lu", 0.5909, 0.57, 0.2941], ["Lu", 0.375, 0.3873, 0.8058], ["O", 0.8092, 0.0592, 0.3925], ["O", 0.5521, 0.7612, 0.687], ["O", 0.6353, 0.9775, 0.4977], ["Zr", 0.7561, 0.5102, 0.7917], ["O", 0.2462, 0.8648, 0.4289], ["O", 0.2208, 0.4046, 0.5567], ["O", 0.5591, 0.0905, 0.8555], ["O", 0.1939, 0.2051, 0.4089], ["O", 0.3703, 0.1434, 0.6374], ["O", 0.8851, 0.2502, 0.851], ["O", 0.2057, 0.6202, 0.8363], ["O", 0.5248, 0.8193, 0.7857], ["O", 0.3733, 0.2447, 0.7422], ["O", 0.7157, 0.7761, 0.4399], ["O", 0.858, 0.9687, 0.8406], ["O", 0.9222, 0.6597, 0.4276], ["O", 0.8986, 0.1591, 0.6664], ["Lu", 0.5007, 0.2464, 0.4785], ["Zr", 0.2957, 0.6016, 0.5198], ["Lu", 0.1564, 0.2795, 0.4839], ["O", 0.3839, 0.0026, 0.746], ["O", 0.791, 0.8809, 0.5877], ["Lu", 0.8896, 0.7064, 0.6639], ["Zr", 0.4695, 0.8955, 0.7193], ["O", 0.7776, 0.7031, 0.8047], ["O", 0.8901, 0.2162, 0.3055], ["O", 0.7393, 0.5528, 0.3474], ["Lu", 0.5138, 0.1116, 0.5966], ["Lu", 0.0075, 0.9851, 0.581], ["H", 0.0389, 0.4655, 0.2182], ["H", 0.7095, 0.4997, 0.2026], ["H", 0.9385, 0.3017, 0.2862], ["H", 0.4135, 0.5484, 0.2019], ["H", 0.8009, 0.889, 0.862], ["H", 0.5219, 0.052, 0.8905], ["H", 0.2433, 0.1297, 0.8535], ["H", 0.6473, 0.8856, 0.9201]]}, "definitions": "The barrier for holes is the channel's valence edge less the insulator's, and that for electrons is the insulator's conduction edge less the channel's. By our own rule, the glass's valence edge passes over one filled level for every 20 anions, which in oxides usually puts it 0.2 to 0.7 eV under the highest, and with nitrogen can put it further. Its conduction edge passes over up to as many empty levels that are spread over fewer than ten atoms.", "run_times": ["r²SCAN and HSE06 on the channel in our DFT code, 2 runs (3 to 12 atoms): 10 to 58 s each on 16 vCPUs (AMD EPYC).", "melt, quench and vibrations of the glass with PET-MAD, 6 runs (98 atoms): 1,719 to 1,880 s each on 4 vCPUs (AMD EPYC).", "r²SCAN relaxation of the glass in our DFT code, 6 runs (98 atoms): 248 to 1,108 s each on 16 vCPUs (AMD EPYC, Intel Xeon).", "levels of the glass in our DFT code, once with HSE06 and twice with dielectric-dependent PBE0, 6 runs (98 atoms): 368 to 1,515 s each on 16 vCPUs (AMD EPYC, Intel Xeon).", "melt and quench of the film with PET-MAD, 16 runs (126 atoms): 690 to 2,438 s each on 4 vCPUs (AMD EPYC, Intel Xeon).", "relaxation of the sheet on the film with PET-MAD and D3, 16 runs (162 atoms): 338 to 727 s each on 4 vCPUs (AMD EPYC).", "r²SCAN+rVV10 relaxation of the stack in our DFT code, 16 runs (162 atoms): 112 to 568 s each on 16 vCPUs (AMD EPYC, Intel Xeon)."]}